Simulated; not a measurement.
{"formula": "K2LiInAs2", "space_group": "Cmce", "property": "point defect", "of": {"defect": "interstitial As"}, "method": {"name": "HSE06 supercell at one k-point, with the atoms held where r²SCAN+rVV10 left them after a search in PBEsol, and corrected for its size", "program": "VASP 6.6.1, with our DFT code for the band gap and the permittivities, and pydefect 0.10.1 for the correction"}, "notes": ["Charges from +3 to −3 were calculated, in a supercell of 48 atoms whose images lie 11.9 Å apart. There, at one mean-value k-point, away from Γ, VASP relaxed 24 defect structures with PBEsol, and then, with r²SCAN+rVV10, the best at each charge that the defect held. A relaxation stops, often at its first step in the second functional, once it is predicted to gain under 4 meV more in the first or 8 meV in the second, and that gain is counted. One that runs out of steps may have up to 50 meV left. The size correction (after Kumagai and Oba) uses a static permittivity of 9.0 to 14.0 by axis.", "Each charge's spin was chosen at a k-point that splits degenerate levels, and in PBEsol unless another came close there, so a higher one may be the true one. Only its likeliest places were calculated, so a lower one may have been missed. Only the nearest neighbours are listed, so longer bonds may be left out.", "The remaining notes are on the crystal's structure and ground state.", "The gap in r²SCAN+rVV10 is typically 20 to 30% too narrow, by our tests."], "caution": "Some of these results are doubtful; see the notes after them.", "structure": {"cell": {"a": 12.818, "b": 15.461, "c": 6.367}, "sites": [["K", "8e", 0.25, 0.1766, 0.25], ["K", "8f", 0, 0.1741, 0.7263], ["Li", "8d", 0.3805, 0, 0], ["In", "8d", 0.1319, 0, 0], ["As", "8e", 0.25, 0.3987, 0.25], ["As", "8f", 0, 0.0984, 0.2312]], "relaxed_in": "r²SCAN+rVV10", "starting_structure": "a measured one from the Crystallography Open Database"}, "values": {"host_band_gap_eV": 1.42, "stable_charges": [1, 0, -1], "transition_levels": [{"charges": "+1/0", "above_valence_band_eV": 0.75, "below_conduction_band_eV": 0.66}, {"charges": "0/-1", "above_valence_band_eV": 0.87, "below_conduction_band_eV": 0.54}]}, "ground_state": {"method": "r²SCAN+rVV10", "program": "our DFT code", "energy_above_hull_meV_per_atom": 0, "magnetic_order": "none"}, "notes_on_the_results": {"notes": ["VASP then ran HSE06 on four of the defect's structures and on the perfect cell, with the atoms held. Those are the states that were stable in r²SCAN or might become so, and the hybrid hasn't tested any other charge. The valence-band top is the perfect cell's highest level, moved by r²SCAN's step from its k-point to the true top, and the gap of 1.4 eV is HSE06's by our DFT code.", "As the Fermi level rises through the gap, the defect's charge goes from +1 to 0, then −1. (+1/0) lies 0.75 eV above the valence-band top and 0.66 eV below the conduction-band bottom. (0/−1) lies 0.87 eV above the valence-band top and 0.54 eV below the conduction-band bottom.", "Counting from the valence-band top, the study from r²SCAN+rVV10's energies, in the same gap, has (+1/0) at 0.57 eV; (0/−1) at 0.83 eV.", "At a charge of −1, it has 1 As at 2.33 Å and 1 K at 2.74 Å, and one K atom has moved 0.9 Å away from it. At a charge of 0, with one unpaired electron and 54% of the atoms' spin on one As, it has 1 As at 2.28 Å, and one K atom has moved 0.9 Å away from it. At a charge of +1, it has 2 As at 2.45 to 2.49 Å and 1 Li at 2.75 Å, and 2 K atoms have moved 0.8 to 0.9 Å away from it.", "The charge 0 is stable by only 0.06 eV, which is within this method's error, so it may not be stable at all."], "on_the_method": {"known_error": "This sort of defect wasn't checked systematically, but donors' levels deeper than 0.1 eV were 0.3 eV from measured ones on average, and anion vacancies' 0.5 eV."}}, "run_times": {"this_property": ["Our DFT code, r²SCAN single point (24 atoms, 16 k-points): 22 s on 4 vCPUs (AMD EPYC).", "Our DFT code, r²SCAN single point (24 atoms, 72 k-points): 12 s on 16 vCPUs (AMD EPYC).", "Our DFT code, r²SCAN single point with band energies (24 atoms, 16 k-points, bands at 31 k-points): 12 s on 16 vCPUs (AMD EPYC).", "Our DFT code, r²SCAN single point with band energies, 3 runs (24 atoms, 16 k-points): from 27 s (bands at 9 k-points) to 31 s (bands at 5 k-points) on 4 vCPUs (AMD EPYC), summing to 86 s.", "Our DFT code, HSE06 single point with band energies (24 atoms, 45 k-points, bands at 1 k-point): 5.1 min on 32 vCPUs (AMD EPYC).", "Our DFT code, r²SCAN single point with band energies (24 atoms, 45 k-points, bands at 4 k-points): 12 s on 16 vCPUs (AMD EPYC).", "Our DFT code, r²SCAN DFPT Γ-point phonons, permittivity and Born charges with their ground state (24 atoms, 45 k-points, further k-points of its own for the field's response): 2.9 min on 16 vCPUs (AMD EPYC).", "pydefect, finite-size charge corrections, 30 runs: 2 to 3 s each on 4 vCPUs, summing to 65 s.", "Its runs, timed or not, include those on the perfect crystal, and the semilocal search for the defect's structures."]}}